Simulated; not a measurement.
{"formula": "GdFe(CN)6·4H2O", "space_group": "Cmcm", "property": "band gap and magnetic moments under pressure", "method": {"name": "r²SCAN+rVV10, from cells of slightly less and more volume with the shape and atoms relaxed, at 0 K", "program": "dft", "known_error": "In our tests of r²SCAN on nine mostly stiff crystals without moments, the gap's dE/d ln V was on average 1.0 eV from the measured one and its dE/dP 7 meV per GPa, though a soft crystal's error per GPa can be many times that, and those tests say nothing of a magnet's slopes."}, "notes": ["The remaining notes are on the crystal's structure and ground state.", "Without a U, the gap in r²SCAN+rVV10 of a compound with moments on an open d shell can be several times too narrow.", "r²SCAN+rVV10 can choose the wrong magnetic order, or give one to a crystal that really has none."], "caution": "The crystal's structure or ground state is in some doubt; see the notes after the results.", "values": {"gap_slope_with_pressure_meV_per_GPa": -48.4, "gap_slope_with_log_volume_eV": 1.83, "least_direct_gap_slope_with_log_volume_eV": 2.35, "log_moment_slope_with_log_volume": 0.01, "hydrostatic_bulk_modulus_GPa": 37.7}, "structure": {"cell": {"a": 7.389, "b": 12.643, "c": 13.378}, "sites": [["Gd", "4c", 0, 0.3209, 0.25], ["Fe", "4a", 0, 0, 0], ["C", "8f", 0, 0.1386, 0.0538], ["C", "16h", 0.1853, 0.0456, 0.5887], ["O", "8f", 0, 0.3471, 0.6028], ["O", "8g", 0.245, 0.7081, 0.25], ["N", "8f", 0, 0.2232, 0.088], ["N", "16h", 0.1995, 0.4253, 0.1409], ["H", "8f", 0, 0.3159, 0.5362], ["H", "8f", 0, 0.423, 0.5938], ["H", "16h", 0.1719, 0.3091, 0.6912]], "relaxed_in": "r²SCAN+rVV10", "starting_structure": "a measured one from the Crystallography Open Database"}, "ground_state": {"method": "r²SCAN+rVV10", "program": "dft", "energy_above_hull_meV_per_atom": 260, "band_gap_eV": 0.68, "magnetic_order": "ferrimagnetic", "kind_of_order_is_decided_in_this_method": false}, "notes_on_the_results": {"notes": ["With 2% less and more volume (steps of 0.02 in ln V), and the shape and atoms relaxed, in the same magnetic order, the pressure changes by +0.79 and −0.71 GPa, which is a bulk modulus of 37.7 GPa. Each 1% of volume changes a by 0.30%, b by 0.50% and c by 0.21%.", "The r²SCAN+rVV10 gap changes by −38 meV when squeezed and by +35 meV when stretched, so dE/d ln V is 1.83 eV and dE/dP is −48.4 meV per GPa.", "The least direct gap changes by −48 meV when squeezed and by +46 meV when stretched, so its dE/d ln V is 2.35 eV and its dE/dP is −62.4 meV per GPa.", "The integral of the spin density's size, which is 0.33 μB per atom, changes by −0.01% when squeezed and by +0.01% when stretched, so d ln m/d ln V is 0.01. The net moment doesn't change.", "The remaining notes are on the crystal's structure and ground state.", "The magnetic order is undecided, since the lowest states are too close to rank with confidence.", "The gap depends on the order: in r²SCAN+rVV10 and on the same k-points, another state, with opposed spins and no net moment, has a gap that is 0.11 eV wider."]}, "run_times": {"this_property": ["r²SCAN+rVV10 relaxation in a fixed cell, 8 runs (52 atoms, 75 k-points, spin-polarised): from 52 s (2 steps) to 2.1 min (6 steps) on 16 vCPUs (AMD EPYC), summing to 11 min.", "r²SCAN+rVV10 single point with band energies, 3 runs (52 atoms, 75 k-points, bands at 13 k-points, spin-polarised): 37 to 40 s each on 16 vCPUs (AMD EPYC), summing to 1.9 min.", "Together these used 3.6 vCPU-hours."]}}